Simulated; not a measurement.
{"formula": "EuZn2P2", "space_group": "P-3m1", "property": "relaxed structure and ground state", "method": {"name": "BEEF-vdW", "program": "VASP 6.6.1", "in_general": "The crystal is relaxed with density functional theory in VASP, a plane-wave PAW code, using BEEF-vdW, a nonlocal van der Waals functional that was trained on molecules, solids and surfaces, with spin. DFT starts from a learned potential's guess (PET-MAD or PET-OMat) where that lies near the starting structure, and from the starting structure too where the guess goes far. A few collinear magnetic orders are tried wherever a moment survives, and the relaxation keeps the starting symmetry unless such an order lowers it. All this is at 0 K, for perfectly ordered crystals, without zero-point energy, spin–orbit coupling or a Hubbard U. VASP gives the energies, forces and stresses, and our own optimiser moves the atoms and the cell, with the stress corrected for the finite cutoff."}, "notes": ["Eu's 4f electrons are in the valence. Functionals often place such levels poorly, and we haven't tested BEEF-vdW on them."], "caution": "Some of these results are doubtful; see the notes after them.", "structure": {"cell": {"a": 4.108, "c": 6.963}, "sites": [["Eu", "1a", 0, 0, 0], ["Zn", "2d", "1/3", "2/3", 0.3671], ["P", "2d", "1/3", "2/3", 0.7318]], "relaxed_in": "BEEF-vdW", "starting_structure": "a calculated one from the Materials Project", "before_relaxation": {"space_group": "P-3m1", "cell": {"a": 4.064, "c": 6.911}, "sites": [["Eu", "1a", 0, 0, 0], ["Zn", "2d", "1/3", "2/3", 0.3659], ["P", "2d", "1/3", "2/3", 0.7298]]}}, "values": {"volume_Å3_per_atom": 20.35, "density_g_per_cm3": 5.62, "formation_energy_eV_per_atom": -0.729, "band_gap_eV": 0.0, "magnetic_order": "ferromagnetic", "net_spin_moment_μB_per_formula_unit": 7.0, "largest_atomic_spin_moment_μB": 6.8}, "notes_on_the_results": {"notes": ["Relaxed EuZn₂P₂: space group P-3m1, 5 atoms in the primitive cell, 20.35 Å³ per atom, 5.62 g/cm³", "Neighbours: Eu has 6 P at 3.02 Å and 6 Zn at 3.49 Å [EuP₆ octahedron, angles 86 to 94°]. Zn has 4 P (3 at 2.47 and 1 at 2.54 Å), 3 Zn at 3.01 Å and 3 Eu at 3.49 Å [ZnP₄ tetrahedron, angles 106 to 113°]. P has 4 Zn (3 at 2.47 and 1 at 2.54 Å) and 3 Eu at 3.02 Å.", "Formation energy: −0.729 eV per atom, from distorted bcc Eu (space group Cmme, antiferromagnetic in BEEF-vdW), hcp Zn (space group P6_3/mmc) and black P (space group Cmce; measured enthalpies usually start from red P or else from white P, which lies higher).", "Magnetism: undecided, since the lowest states are too close to rank with confidence. One has opposed spins and no net moment, and the results here are for another, which is ferromagnetic, with a net moment of 7.00 μB per formula unit (μ₀M = 0.802 T). The moments within atomic spheres, whose radii are about 0.4 of each atom's shortest bond and so grow with it, are Eu 6.80, P −0.03 μB.", "This is the lowest state found from seven collinear starts. On the structure relaxed from parallel spins, rougher runs with fewer k-points give the states these energies in meV per Eu, by the share of Eu–Eu pairs that are opposed: parallel, 0; none at 4.11 Å, all at 6.96 Å and none at 7.12 Å, +3.2; 1/3 at 4.11 Å, none at 6.96 Å and 2/3 at 7.12 Å, +13.6; 2/3 at 4.11 Å, none at 6.96 Å and 2/3 at 7.12 Å, +21. With each relaxed and with the full k-points, the best other state lies 2.7 meV per Eu higher. The list leaves out further states, from +21 up.", "Band gap (BEEF-vdW): none, as the valence and conduction bands overlap, by at least 0.22 eV. The density of states at the Fermi level, averaged over about 0.1 eV, is 0.10 per eV per atom. Its spin polarisation is 99%, in favour of the majority spin. It is a half-metal: the minority spin has a gap of 0.99 eV, with the Fermi level 0.88 eV above the gap's lower edge."]}, "run_times": {"this_calculation": ["VASP, BEEF-vdW single point, 7 runs (spin-polarised): from 52 s (5 atoms, 75 k-points, light settings) to 4.9 min (10 atoms, 144 k-points, light settings) on 16 vCPUs (AMD EPYC), summing to 21 min.", "VASP, BEEF-vdW single point, 3 runs (20 atoms, 72 k-points, spin-polarised, light settings): 5.2 to 6.8 min each on 32 vCPUs, summing to 18 min.", "The learned potential PET-OMat, finite-difference Hessian to precondition DFT's relaxation, 2 runs: 10 s (5 atoms) and 14 s (10 atoms) on 4 vCPUs (AMD EPYC).", "VASP, BEEF-vdW relaxation, 2 runs (spin-polarised, 3 steps): 3.0 min (5 atoms, 243 k-points) and 16 min (10 atoms, 288 k-points) on 16 vCPUs (AMD EPYC).", "VASP, BEEF-vdW single point with band energies (5 atoms, 576 k-points, bands at 625 k-points, spin-polarised): 14 min on 16 vCPUs (AMD EPYC).", "Together these used 24 vCPU-hours."]}}